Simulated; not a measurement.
{"formula": "SrLaTa2O3N3", "space_group": "P1", "property": "elastic stiffness", "method": {"name": "r²SCAN, from the stresses under strains of about 1% with the atoms relaxed, at 0 K", "program": "dft", "known_error": "In our tests of r²SCAN on semiconductors and insulators without moments, the bulk modulus was typically 6% from the measured one (167 crystals), and the shear modulus 4%, mostly too high (57)."}, "notes": ["The constants are the independent ones, in Voigt's notation, with x along a and y in the plane of a and b.", "The first three moduli are a polycrystal's, as Hill's means of Reuss's and Voigt's bounds, and they give the sound speeds and the Debye temperature. The hydrostatic bulk modulus is a single crystal's, in the limit of zero pressure. The minimum conductivity is Cahill's estimate of what vibrations alone would carry in the same solid fully disordered, at high temperature, and isn't the crystal's.", "An elastically stable crystal can still have unstable vibrations.", "The values leave out spin–orbit coupling.", "The remaining notes are on the crystal's structure and ground state.", "The gap in r²SCAN is typically 20 to 30% too narrow, by our tests."], "structure": {"cell": {"a": 5.646, "b": 5.652, "c": 8.292, "alpha": 89.95, "beta": 89.92, "gamma": 89.09}, "sites": [["Sr", "1a", 0, 0, 0], ["Sr", "1a", 0.5019, 0.5237, 0.4972], ["La", "1a", 0.505, 0.4974, 0.9989], ["La", "1a", 1.0023, 0.0331, 0.5009], ["Ta", "1a", 0.0063, 0.5191, 0.755], ["Ta", "1a", 0.4925, 0, 0.7563], ["Ta", "1a", 0.505, 0.0224, 0.2557], ["Ta", "1a", 0.9945, 0.5061, 0.2555], ["O", "1a", 0.1999, 0.2154, 0.7583], ["O", "1a", 0.214, 0.2238, 0.2126], ["O", "1a", 0.2932, 0.7127, 0.2142], ["O", "1a", 0.7055, 0.2941, 0.7195], ["O", "1a", 0.786, 0.8013, 0.7069], ["O", "1a", 0.7949, 0.8043, 0.2647], ["N", "1a", 0.0307, 0.4905, 0.4858], ["N", "1a", 0.2871, 0.7149, 0.7561], ["N", "1a", 0.4413, 0.0126, 0.4845], ["N", "1a", 0.53, 0.0046, 0.9855], ["N", "1a", 0.7158, 0.2934, 0.2516], ["N", "1a", 0.9438, 0.5239, 0.985]], "relaxed_in": "r²SCAN", "starting_structure": "a calculated one from the Materials Project"}, "values": {"bulk_modulus_GPa": 168, "shear_modulus_GPa": 93.7, "young_modulus_GPa": 237, "poisson_ratio": 0.27, "elastically_stable": true, "elastic_constants_GPa": {"C11": 312, "C12": 89.2, "C13": 135, "C22": 300, "C23": 132, "C33": 204, "C44": 123, "C55": 120, "C66": 115, "C14": -2.4, "C15": -3.4, "C16": -18.8, "C24": -2.3, "C25": -1.4, "C26": -17.2, "C34": -2.5, "C35": -3.1, "C36": 13.7, "C45": 2.9, "C46": -3.3, "C56": -2.5}, "density_g_per_cm3": 8.52, "hydrostatic_bulk_modulus_GPa": 167, "bulk_modulus_bounds_GPa": [167, 170], "shear_modulus_bounds_GPa": [84.8, 102], "universal_anisotropy_index": 1.1, "bulk_over_shear_modulus": 1.8, "young_moduli_along_x_y_z_GPa": [216, 209, 109], "linear_compressibilities_along_x_y_z_per_TPa": [1.54, 1.66, 2.81], "longitudinal_sound_speed_km_per_s": 5.87, "transverse_sound_speed_km_per_s": 3.32, "mean_sound_speed_km_per_s": 3.69, "debye_temperature_K": 464, "minimum_lattice_thermal_conductivity_W_per_m_K": 1.2}, "ground_state": {"method": "r²SCAN", "program": "dft", "energy_above_hull_meV_per_atom": 44, "magnetic_order": "none"}, "run_times": {"this_property": ["r²SCAN relaxation in a fixed cell for the elastic constants, 9 runs (20 atoms, 72 k-points): from 29 s (7 steps) to 45 s (8 steps) on 16 vCPUs (AMD EPYC), summing to 5.7 min.", "r²SCAN relaxation in a fixed cell for the elastic constants, 4 runs (20 atoms, 72 k-points): from 82 s (5 steps) to 2.6 min (7 steps) on 4 vCPUs (Intel Xeon), summing to 8.1 min.", "Together these used 2.1 vCPU-hours."]}}